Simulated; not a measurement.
{"material": "amorphous SiO₂/largely crystalline HfO₂ with an oxide layer of Cs", "family": "dipole layers between amorphous silica and largely crystalline hafnia", "design": {"dopant": "Cs", "codopant": null, "share": 50}, "added_cations_1e14_per_cm2": {"Cs": 7.26}, "method": "Learned potentials made this structure. NEP89 quenched the two films, and PET-MAD relaxed them, and then, with every mass set to 25 u, melted the middle of the stack at 5000 K, held it at 3200 K for 4.5 ps, cooled it to 1400 K in 9 ps and then to 100 K, and relaxed it. r²SCAN at 500 eV (PAW, Γ point, dipole correction) then relaxed it for up to 12 steps, towards 0.12 eV/Å. Atoms tagged 0 stayed where the potentials put them, and those tagged 2 moved as one body. The undoped stacks' and crystalline oxides' values were calculated beforehand in the DFT code, with the same PAW files. A threshold shift is the vacuum step of a blank, which is the same stack with a layer of HfO₂, less this stack's.", "check_against_measurements": "This method missed its check: for six elements, differences between mean shifts were 0.32 V off, where 0.25 was allowed and predicting no change gives 0.44. That supports a large change's direction, and not its size. The other quantities are unchecked. No measured shift was compared for Cs.", "limits": "There is no silicon channel, gate metal or fixed charge, and the layer was put at the interface by hand. The potentials have no explicit long-range electrostatics. PET-MAD's energies favour large dipoles more than r²SCAN's do, so it probably exaggerates differences between layers. The slab's free faces can set its gap. The melt's height is fixed by an assumed volume for each oxide, which the added thickness mostly repeats.", "note": "This is one small glass. Its step scatters from glass to glass by 0.6 to 1.2 V, depending on the layer, so only the mean of many is a prediction. A state's shares are as the DFT code divides it among the atoms, and another division would give other shares.", "zero_of_the_shifts": "The blank only adds HfO₂ to HfO₂, which should shift nothing, yet its vacuum step lies 0.26 ± 0.05 V from that of the stack with no layer, for an unknown cause. So the zero of these shifts is unsure by about that much, and those from the blank were mostly more negative than the measured ones.", "threshold_shift_of_all_cells_V": {"mean": -2.41, "standard_error": 0.131, "cells": 118, "mean_from_the_stack_with_no_layer": -2.133}, "r2SCAN": {"vacuum_step_hafnia_less_silica_eV": 2.081, "slab_gap_eV": 2.077, "highest_filled_state_shares": {"O": 0.92, "Si": 0.0, "Hf": 0.05, "Cs": 0.03}, "lowest_empty_state_shares": {"O": 0.68, "Si": 0.3, "Hf": 0.0, "Cs": 0.02}, "threshold_shift_V": -3.708, "largest_force_left_eV_per_angstrom": 0.07, "dopants": {"Cs": {"effective_coordination_number": 4.21, "oxygen_bond_angstrom": 2.968, "share_of_its_oxygens_on_Si": 0.5, "share_of_its_oxygens_on_Hf": 0.59}}, "Si_O_Si_bridges": 44, "oxygens_on_one_Si": 7, "O_O_bonds": 0}, "structure_from_the_learned_potentials": {"cell_angstrom": [10.5, 10.5, 31.0], "elements": "O O O Si O Si Si Si O O O O O O Si O Si Si O O O O O O Si O Si O O Si Si Si O Si O O O Si Si O O O O O O O O Si O O O Si O Si O O O O O O Si O Si O Si O Si O Si O Si O O O O O O O Hf O O O O O O Hf Hf Hf O Hf O Hf O O Hf O O O O O O O O O O Hf O O Hf O O O O Hf O Hf Hf O O O O Hf O Hf O O Hf O O O Hf Hf O O Hf Hf Hf Hf O Hf Hf O O Hf Cs Cs O Cs Cs Cs Cs Cs O O O Cs", "tags": "101000111111111001111000110001010101111100111011101011100000001001110000112112112122122211111222121211211222112211112222212112211111212222212221111111111111", "positions_angstrom": [[6.02, 7.76, 11.697], [4.009, 0.845, 5.98], [1.381, 2.821, 12.433], [4.506, 9.771, 6.095], [3.148, 3.468, 6.447], [2.521, 4.906, 7.044], [3.415, 5.043, 9.993], [8.956, 2.994, 9.453], [8.364, 9.546, 19.782], [0.606, 7.862, 10.499], [9.313, 7.964, 12.427], [3.528, 1.619, 13.45], [1.984, 4.686, 10.633], [10.134, 10.405, 11.909], [1.966, 2.107, 13.802], [4.399, 2.02, 8.34], [7.486, 9.611, 6.286], [3.967, 2.279, 9.854], [1.852, 3.072, 15.004], [4.599, 1.37, 10.995], [7.503, 9.906, 12.16], [7.993, 0.663, 6.145], [10.472, 0.589, 6.53], [8.596, 8.468, 5.872], [6.064, 9.385, 11.622], [2.432, 0.028, 11.701], [9.773, 7.464, 6.428], [3.448, 8.718, 5.384], [9.188, 4.302, 8.557], [3.856, 0.622, 12.222], [3.411, 1.947, 7.043], [8.92, 9.328, 11.635], [0.634, 7.739, 5.539], [1.301, 3.213, 10.883], [2.069, 1.305, 7.701], [4.916, 9.962, 12.62], [1.151, 0.648, 13.894], [1.111, 10.165, 12.583], [0.385, 7.423, 12.111], [7.55, 3.075, 10.294], [2.666, 6.396, 6.336], [0.243, 10.16, 8.925], [8.811, 8.96, 10.065], [2.366, 2.318, 10.031], [0.64, 6.005, 12.666], [9.349, 5.873, 6.355], [5.827, 9.778, 10.071], [8.722, 9.572, 18.149], [1.245, 8.599, 12.958], [8.902, 1.745, 8.423], [4.59, 3.795, 10.272], [9.834, 4.478, 7.069], [4.093, 6.271, 10.772], [6.441, 3.984, 11.074], [10.261, 2.969, 10.451], [1.863, 9.152, 7.224], [10.144, 7.732, 8.005], [6.03, 9.548, 5.514], [9.42, 3.087, 6.264], [0.948, 4.583, 7.218], [9.185, 1.55, 6.823], [3.348, 5.159, 8.401], [5.636, 6.753, 10.492], [7.209, 9.273, 7.849], [2.166, 7.961, 6.11], [6.221, 3.797, 12.583], [10.247, 8.648, 9.333], [6.616, 5.48, 10.472], [1.078, 0.036, 7.585], [4.611, 9.432, 7.693], [5.838, 8.989, 8.647], [5.655, 7.423, 9.036], [0.428, 9.545, 20.118], [5.559, 6.038, 20.043], [1.669, 4.292, 25.564], [8.512, 2.477, 19.878], [8.293, 7.822, 21.665], [4.108, 0.783, 25.614], [9.758, 0.862, 20.252], [8.269, 4.321, 21.548], [1.704, 2.545, 23.607], [5.756, 9.642, 19.948], [1.668, 0.792, 25.56], [6.921, 7.786, 25.565], [0.557, 0.865, 21.919], [5.546, 4.286, 24.091], [0.298, 4.289, 24.088], [8.214, 6.035, 25.188], [0.604, 4.253, 21.992], [7.208, 2.575, 21.482], [3.303, 2.341, 19.898], [1.702, 6.0, 21.523], [5.78, 4.213, 21.928], [4.111, 4.285, 25.615], [5.546, 0.784, 24.092], [9.359, 0.788, 25.616], [2.967, 4.549, 20.978], [1.706, 9.537, 23.606], [3.245, 9.761, 19.867], [9.362, 4.287, 25.614], [4.489, 4.284, 17.992], [0.516, 7.772, 21.965], [9.677, 2.54, 23.798], [8.403, 6.126, 19.842], [9.588, 8.171, 18.111], [8.212, 9.535, 25.19], [9.682, 9.54, 23.801], [4.429, 2.535, 23.801], [7.117, 9.51, 21.496], [5.845, 2.378, 19.945], [6.956, 6.038, 23.605], [9.68, 6.037, 23.795], [3.037, 0.791, 21.897], [4.637, 4.078, 19.859], [5.771, 7.855, 21.937], [9.604, 4.3, 19.802], [8.211, 2.537, 25.191], [4.431, 9.534, 23.798], [6.957, 9.531, 23.607], [6.921, 4.289, 25.561], [1.67, 7.786, 25.558], [4.466, 0.782, 20.494], [1.707, 6.034, 23.602], [9.717, 7.729, 20.189], [0.487, 6.057, 19.923], [4.431, 6.035, 23.798], [0.295, 0.79, 24.091], [5.798, 0.761, 22.02], [4.243, 7.625, 18.104], [0.532, 2.555, 19.942], [1.897, 9.524, 21.434], [1.886, 2.589, 21.429], [9.362, 7.785, 25.611], [8.307, 0.74, 21.699], [0.298, 7.786, 24.086], [5.549, 7.784, 24.091], [2.962, 6.034, 25.187], [2.961, 2.536, 25.189], [4.111, 7.784, 25.615], [7.066, 6.024, 21.444], [2.962, 9.533, 25.189], [6.954, 2.535, 23.608], [6.918, 0.786, 25.561], [4.537, 7.954, 19.945], [9.443, 4.147, 13.874], [1.759, 1.651, 17.529], [9.625, 0.439, 18.133], [4.881, 9.722, 16.522], [6.961, 6.27, 17.428], [9.789, 8.96, 15.31], [3.943, 5.016, 14.095], [2.009, 5.756, 17.456], [2.937, 7.605, 21.169], [9.444, 4.288, 17.927], [7.569, 9.594, 17.053], [7.364, 2.324, 17.331]]}, "structure_after_r2SCAN": {"cell_angstrom": [10.5, 10.5, 31.0], "elements": "O O O Si O Si Si Si O O O O O O Si O Si Si O O O O O O Si O Si O O Si Si Si O Si O O O Si Si O O O O O O O O Si O O O Si O Si O O O O O O Si O Si O Si O Si O Si O Si O O O O O O O Hf O O O O O O Hf Hf Hf O Hf O Hf O O Hf O O O O O O O O O O Hf O O Hf O O O O Hf O Hf Hf O O O O Hf O Hf O O Hf O O O Hf Hf O O Hf Hf Hf Hf O Hf Hf O O Hf Cs Cs O Cs Cs Cs Cs Cs O O O Cs", "tags": "101000111111111001111000110001010101111100111011101011100000001001110000112112112122122211111222121211211222112211112222212112211111212222212221111111111111", "positions_angstrom": [[6.032, 7.771, 11.673], [4.009, 0.845, 5.98], [1.356, 2.776, 12.452], [4.506, 9.771, 6.095], [3.148, 3.468, 6.447], [2.521, 4.906, 7.044], [3.394, 5.033, 10.011], [8.958, 2.994, 9.468], [7.965, 9.708, 19.71], [0.565, 7.834, 10.494], [9.245, 7.957, 12.397], [3.498, 1.586, 13.443], [1.948, 4.682, 10.612], [10.146, 10.369, 11.885], [1.93, 2.048, 13.812], [4.399, 2.02, 8.34], [7.486, 9.611, 6.286], [3.933, 2.284, 9.863], [1.809, 2.95, 15.064], [4.552, 1.341, 10.978], [7.494, 9.938, 12.129], [7.993, 0.663, 6.145], [10.472, 0.589, 6.53], [8.596, 8.468, 5.872], [6.06, 9.394, 11.612], [2.418, -0.051, 11.702], [9.773, 7.464, 6.428], [3.448, 8.718, 5.384], [9.188, 4.302, 8.557], [3.823, 0.59, 12.218], [3.411, 1.947, 7.043], [8.905, 9.334, 11.626], [0.634, 7.739, 5.539], [1.276, 3.216, 10.924], [2.069, 1.305, 7.701], [4.911, 9.954, 12.603], [1.155, 0.57, 13.895], [1.098, 10.086, 12.594], [0.297, 7.362, 12.115], [7.538, 3.078, 10.266], [2.666, 6.396, 6.336], [0.243, 10.16, 8.925], [8.792, 8.982, 10.043], [2.334, 2.318, 10.039], [0.47, 5.917, 12.619], [9.349, 5.873, 6.355], [5.825, 9.788, 10.053], [8.379, 9.738, 18.1], [1.182, 8.518, 12.961], [8.902, 1.745, 8.423], [4.542, 3.789, 10.27], [9.834, 4.478, 7.069], [4.075, 6.281, 10.74], [6.477, 3.979, 11.121], [10.258, 2.954, 10.437], [1.863, 9.152, 7.224], [10.144, 7.732, 8.005], [6.03, 9.548, 5.514], [9.42, 3.087, 6.264], [0.948, 4.583, 7.218], [9.185, 1.55, 6.823], [3.348, 5.159, 8.401], [5.62, 6.745, 10.501], [7.209, 9.273, 7.849], [2.166, 7.961, 6.11], [6.205, 3.718, 12.601], [10.233, 8.646, 9.351], [6.594, 5.468, 10.502], [1.078, 0.036, 7.585], [4.611, 9.432, 7.693], [5.838, 8.989, 8.647], [5.655, 7.423, 9.036], [0.036, 9.734, 20.08], [5.178, 6.221, 20.006], [1.264, 4.473, 25.529], [8.136, 2.673, 19.845], [7.9, 8.009, 21.627], [3.703, 0.964, 25.579], [9.368, 1.045, 20.225], [7.879, 4.506, 21.511], [1.299, 2.726, 23.572], [5.362, 9.832, 19.9], [1.263, 0.973, 25.526], [6.516, 7.967, 25.53], [0.163, 1.059, 21.867], [5.141, 4.467, 24.056], [-0.108, 4.47, 24.054], [7.809, 6.216, 25.154], [0.205, 4.431, 21.924], [6.821, 2.751, 21.46], [2.925, 2.539, 19.881], [1.313, 6.185, 21.504], [5.377, 4.382, 21.854], [3.706, 4.466, 25.58], [5.14, 0.965, 24.057], [8.954, 0.969, 25.582], [2.572, 4.777, 20.87], [1.301, 9.718, 23.572], [2.846, 9.953, 19.841], [8.956, 4.468, 25.579], [4.249, 4.404, 17.928], [0.113, 7.952, 21.912], [9.272, 2.721, 23.764], [8.023, 6.3, 19.801], [9.26, 8.346, 18.065], [7.807, 9.716, 25.155], [9.277, 9.721, 23.766], [4.024, 2.716, 23.766], [6.724, 9.695, 21.464], [5.47, 2.541, 19.912], [6.551, 6.218, 23.57], [9.275, 6.218, 23.76], [2.639, 0.979, 21.874], [4.276, 4.249, 19.841], [5.368, 8.041, 21.877], [9.238, 4.486, 19.791], [7.806, 2.718, 25.156], [4.026, 9.715, 23.764], [6.552, 9.712, 23.573], [6.515, 4.47, 25.526], [1.265, 7.966, 25.523], [4.069, 0.966, 20.488], [1.302, 6.214, 23.567], [9.335, 7.907, 20.173], [0.107, 6.239, 19.882], [4.026, 6.216, 23.763], [-0.11, 0.971, 24.056], [5.414, 0.942, 21.983], [3.866, 7.815, 18.102], [0.159, 2.722, 19.884], [1.494, 9.714, 21.413], [1.482, 2.775, 21.398], [8.957, 7.966, 25.576], [7.922, 0.909, 21.649], [-0.108, 7.967, 24.051], [5.144, 7.965, 24.056], [2.556, 6.215, 25.152], [2.556, 2.717, 25.155], [3.706, 7.965, 25.58], [6.679, 6.209, 21.413], [2.557, 9.714, 25.154], [6.549, 2.716, 23.573], [6.512, 0.966, 25.526], [4.152, 8.142, 19.964], [9.692, 4.381, 14.896], [1.426, 1.559, 17.623], [9.244, 0.627, 18.084], [4.544, 9.982, 16.697], [6.611, 6.539, 17.431], [9.556, 8.994, 15.325], [4.326, 4.44, 15.066], [1.701, 6.053, 17.53], [2.536, 7.796, 21.142], [9.134, 4.477, 17.876], [7.275, 9.73, 16.948], [7.006, 2.478, 17.361]]}, "run_times": ["melt and quench of 2 cells with the learned potential PET-MAD, 64 runs (156 atoms): 2,062 to 5,764 s each on 4 vCPUs (AMD EPYC, Intel Xeon).", "r²SCAN relaxation, 125 runs (156 atoms): 145 to 1,074 s each on 16 vCPUs (AMD EPYC, Intel Xeon).", "HSE06 single point, 4 runs (156 atoms): 440 to 993 s each on 16 vCPUs (AMD EPYC, Intel Xeon)."]}